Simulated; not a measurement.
{"material": "amorphous C₃₆Si₂₉H₂₆N₉ at 1.934 g/cm³", "nominal_atomic_percent": {"C": 36.0, "H": 26.0, "N": 9.0, "Si": 29.0}, "how_its_cells_were_made": "Learned potentials (NEPs) cooled 6 melts of about 122 atoms (starting temperature 3500 to 4000 K) at 8.1 to 130 K/ps, at the stated density. Of several coolings of each, the amorphous one of lowest energy was annealed by the learned potential PET-MAD. The amorphous ones were 6 from the NEP fitted to PBEsol. VASP, in r²SCAN+rVV10 without spin, then relaxed each glass's atoms at 0 K. Springs hindered gas molecules from forming while it was hot. The density is an input. So fast a quench leaves far more dangling bonds than a real film has, and the composition may really crystallise or unmix.", "cell": "Number 4 of 6. One cell's values scatter about the glass's.", "atoms_in_the_cell": {"C": 43, "H": 31, "N": 11, "Si": 35}, "structure": {"method": "A learned potential's quench, last relaxed in r²SCAN+rVV10 by our DFT code.", "cubic_cell_side_angstrom": 11.31, "positions_angstrom": {"C": [[9.58, 1.32, 0.74], [2.86, 1.32, 0.66], [1.71, 4.8, 9.01], [10.89, 1.67, 11.21], [1.47, 3.32, 9.61], [3.97, 8.68, 0.5], [2.92, 10.03, 7.1], [3.15, 0.92, 2.17], [4.35, 9.88, 0.07], [6.11, 10.54, 2.75], [7.83, 11.3, 5.57], [1.57, 10.96, 10.15], [0.04, 9.0, 8.6], [6.12, 9.09, 9.02], [0.4, 10.91, 1.76], [0.03, 9.58, 0.94], [9.22, 0.06, 9.07], [9.9, 1.55, 4.01], [5.83, 3.64, 11.01], [3.68, 3.07, 4.25], [2.9, 5.01, 0.27], [1.53, 1.08, 4.38], [10.2, 5.24, 7.4], [2.35, 9.34, 3.56], [4.65, 2.52, 7.17], [5.8, 9.22, 5.75], [1.06, 0.37, 8.79], [0.05, 7.42, 8.8], [8.97, 10.14, 2.57], [6.97, 0.33, 6.92], [10.84, 10.78, 6.32], [8.57, 9.03, 7.14], [3.24, 1.82, 7.18], [4.5, 0.41, 4.95], [8.31, 2.39, 9.48], [0.35, 2.56, 6.71], [8.6, 9.38, 3.91], [10.05, 7.05, 1.67], [9.81, 2.83, 9.11], [0.57, 7.36, 10.34], [6.52, 7.81, 9.46], [4.6, 0.29, 9.4], [1.66, 6.25, 6.23]], "H": [[5.77, 8.13, 5.64], [0.62, 8.75, 1.35], [3.77, 5.27, 10.97], [1.75, 5.38, 5.57], [10.26, 2.52, 3.64], [4.82, 3.27, 11.17], [10.01, 5.66, 6.39], [5.14, 8.99, 8.5], [1.81, 8.52, 3.04], [8.16, 7.05, 6.71], [0.92, 3.3, 6.12], [4.64, 7.82, 0.55], [9.24, 6.45, 2.1], [3.14, 9.11, 7.66], [6.03, 6.96, 8.98], [9.11, 2.26, 1.07], [3.47, 4.06, 4.66], [8.68, 8.3, 3.79], [7.71, 3.27, 9.63], [1.18, 7.06, 5.67], [1.02, 4.07, 2.1], [3.07, 5.34, 1.3], [2.67, 6.59, 6.46], [2.95, 8.47, 0.84], [4.59, 3.55, 6.81], [5.88, 4.11, 10.03], [5.09, 2.52, 8.17], [6.77, 6.81, 1.64], [6.44, 2.74, 11.03], [10.95, 6.9, 2.27], [2.75, 4.89, 8.66]], "N": [[1.53, 3.22, 1.87], [8.82, 2.35, 6.65], [3.18, 8.97, 4.45], [7.03, 11.22, 11.26], [6.68, 2.41, 4.86], [9.01, 6.61, 10.2], [6.07, 4.15, 2.63], [8.6, 7.61, 7.44], [11.2, 4.93, 11.12], [6.8, 6.27, 0.78], [8.04, 8.74, 0.58]], "Si": [[3.11, 1.56, 5.31], [1.04, 0.67, 0.37], [1.44, 5.7, 10.61], [7.34, 10.22, 1.46], [4.09, 9.99, 5.53], [5.53, 2.83, 3.54], [7.61, 7.38, 10.92], [1.62, 2.12, 8.12], [9.6, 6.69, 8.53], [5.74, 10.51, 10.29], [8.3, 1.72, 5.07], [2.37, 2.35, 3.11], [9.24, 10.02, 5.58], [2.35, 3.15, 0.27], [3.57, 0.19, 8.02], [11.04, 3.35, 10.39], [4.9, 0.59, 3.01], [11.27, 1.15, 5.41], [3.35, 0.01, 10.73], [10.07, 3.36, 7.37], [10.69, 1.11, 9.39], [6.25, 4.7, 1.14], [10.02, 0.37, 2.39], [0.98, 10.26, 7.45], [6.87, 10.1, 4.35], [8.2, 1.32, 7.94], [8.37, 0.81, 10.64], [9.62, 8.85, 1.41], [9.86, 10.02, 8.06], [1.83, 11.1, 3.0], [0.65, 9.29, 10.41], [10.42, 6.47, 11.24], [5.74, 1.44, 6.0], [0.68, 5.87, 7.77], [6.82, 9.8, 7.22]]}}, "density": {"method": "It's an input.", "g_per_cm3": 1.93}, "pressure": {"method": "The static pressure at that density, in r²SCAN+rVV10 by our DFT code.", "known_error": "It was within 1.5 GPa of VASP's in 19 films. It depends on the quench, and isn't a prediction of a deposited film's stress.", "gpa": -3.6}, "thermal_conductivity": {"method": "Calculated by the harmonic theory of Allen and Feldman, in r²SCAN+rVV10 without spin, by our plane-wave PAW DFT code. That relaxed the cell's atoms again at its volume, to 0.003 eV/Å, and found its force constants by perturbation theory, at 500 eV and the k-point (¼, ¼, ¼). They were interpolated to 4×4×4 wavevectors. The long-ranged forces of the Born charges are left out in this cell, where the filled and empty levels at that k-point, which may be a defect's, lie within 0.5 eV, and the levels there are smeared by 0.05 eV. A mode's diffusivity sums its couplings to the others by the heat flux, and we gave that sum's delta function a Gaussian's standard deviation of 1.8 meV, which is four spacings of the lower half of the modes. The modes have Bose–Einstein statistics, and the structure is frozen at every temperature. Anharmonicity, the long free paths of sound waves, any electrons' heat and a film's interfaces are left out.", "known_error": "It failed its check, and can read far too low. For 17 films of silicon nitride, silicon and carbon at room temperature, it gave a median 0.7 of the measured value, and 0.4 to 1.0 for eight in ten. It told them apart no better than one constant does. Hydrogenated silicon came out at a third of the measured value, and a bulk diamond-like carbon at under a tenth. Three carbon films read 0.8 to 1.5 at room temperature, and 0.4 to 0.9 at 100 K.", "cautions": ["Some of these results are doubtful; see the notes after them."], "at_300_k_w_per_m_k": 0.699, "along_x_y_and_z_at_300_k_w_per_m_k": [0.743, 0.562, 0.792], "by_temperature_w_per_m_k": {"100 K": 0.299, "150 K": 0.453, "200 K": 0.564, "250 K": 0.643, "300 K": 0.699, "400 K": 0.771, "500 K": 0.811, "600 K": 0.836}, "notes_on_the_results": {"cautions": ["In this cell, halving or doubling the Gaussian changes the value at 100 K by 10%."]}}, "run_times": ["r²SCAN+rVV10 relaxation, perturbation theory and Allen–Feldman sums in our DFT code (120 atoms): 650 s on 16 vCPUs (AMD EPYC)."]}